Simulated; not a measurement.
{"formula": "BiSbTe3", "space_group": "P2/m", "property": "point defect", "of": {"defect": "interstitial H"}, "method": {"name": "r²SCAN+rVV10 supercell at one k-point, searched from several starting structures in PBEsol, corrected for its size, and set against HSE06's band edges, with the energies of the states that are stable or nearly so from a larger supercell of 100 atoms", "program": "VASP 6.6.1, with our DFT code for the band edges and the permittivity, and pydefect 0.10.1 for the correction", "known_error": "Hydrogen's levels were 0.07 eV from measured ones on average in eight semiconductors; formation energies were 0.5 eV off for Schottky and Frenkel pairs, nearly all in halides, and a like calculation of neutral oxygen vacancies was 0.8 eV off; those tests had no larger supercell."}, "notes": ["H₂ is taken as no richer than at 1000 K and 1 bar, and all else is at 0 K.", "Only its likeliest places were calculated, so a lower one may have been missed. Only the nearest neighbours are listed, so longer bonds may be left out.", "The remaining notes are on the crystal's structure and ground state.", "The ground state's two gaps alone don't show whether spin–orbit coupling has inverted the bands.", "Without spin–orbit coupling, the gap in r²SCAN+rVV10 of a compound of Pb, Bi or Po can be far wider than the real one, as it is in PbTe and Bi₂Te₃.", "With spin–orbit coupling a gap in r²SCAN+rVV10 is usually too narrow, unless the bands are inverted, so it needn't be nearer the real one than the gap without."], "caution": "Some of these results are doubtful; see the notes after them.", "structure": {"cell": {"a": 7.521, "b": 4.338, "c": 10.715, "beta": 103.49}, "sites": [["Bi", "2m", 0.3964, 0, 0.1946], ["Sb", "2n", 0.1015, 0.5, 0.8087], ["Te", "1a", 0, 0, 0], ["Te", "1e", 0.5, 0.5, 0], ["Te", "2m", 0.207, 0, 0.6467], ["Te", "2n", 0.2762, 0.5, 0.3593]], "relaxed_in": "r²SCAN+rVV10", "starting_structure": "an ordered model of a disordered alloy, made by putting other elements into a structure from the Materials Project or the Crystallography Open Database and relaxing it with the learned potential PET-OMat"}, "values": {"host_band_gap_eV": 0.63, "stable_charges": [1, -1], "transition_levels": [{"charges": "+1/-1", "above_valence_band_eV": 0.5, "below_conduction_band_eV": 0.13}], "formation_energy_with_fermi_level_at_valence_band_top_eV": {"+1": 1.27, "-1": 2.27}, "formation_energy_with_fermi_level_in_mid_gap_eV": 1.58, "growth_for_these_energies": {"favours_the_defect": "most", "chemical_potentials_from_elements_at_0_K_eV": {"H": -0.71}, "in_equilibrium_with": ["H₂ gas at 1000 K and 1 bar"]}}, "ground_state": {"method": "r²SCAN+rVV10", "program": "our DFT code", "energy_above_hull_meV_per_atom": 0, "magnetic_order": "none"}, "notes_on_the_results": {"notes": ["Charges from +1 to −1 were calculated, in a supercell of 50 atoms whose images lie 11.5 Å apart. There, at one mean-value k-point, away from Γ, VASP relaxed 26 defect structures with PBEsol, and then, with r²SCAN+rVV10, the best at each charge that the defect held. A relaxation stops, often at its first step in the second functional, once it is predicted to gain under 4 meV more in the first or 8 meV in the second, and that gain is counted. One that runs out of steps may have up to 50 meV left. The size correction (after Kumagai and Oba) uses a static permittivity of 23 to 154 by axis, from our DFT code's perturbation theory with r²SCAN. That functional gives this crystal a direct gap of only 0.49 eV, so the permittivity is a rough one, from a coarse k-mesh that avoids the points of high symmetry.", "Aligned by the mean electrostatic potential, HSE06's valence-band top lies 0.14 eV below r²SCAN+rVV10's, and its conduction-band bottom 0.04 eV above r²SCAN+rVV10's, whose gap is 0.46 eV with the supercell's settings. These values leave out spin–orbit coupling, which narrows the ground state's gap by 0.37 eV. Unless it is said below, a deep level stays put while those edges move, so its depth changes by that edge's shift.", "With r²SCAN+rVV10, VASP also relaxed the states that are stable or nearly so in a larger supercell, of 100 atoms whose images lie 15.1 Å apart, and corrected them likewise. That changed their energies by 0.00 eV at +1, +0.04 eV at 0 and +0.11 eV at −1. The results include those changes, while the structures and any other state's energy are the first cell's. Counting from the valence-band top, the first cell alone gave (+1/−1) at 0.45 eV.", "The level (+1/−1) takes more than one electron at once (negative U), and there the charge 0 lies 0.13 eV higher by a hydrogen-like estimate.", "At a charge of +1, it has 2 Te at 1.86 to 2.07 Å. At a charge of −1, it has 1 Sb at 1.78 Å and 1 Te at 2.11 Å."]}, "run_times": {"this_property": ["Our DFT code, r²SCAN single point, 2 runs (10 atoms): 9 s (30 k-points) and 19 s (120 k-points) on 4 vCPUs (AMD EPYC).", "Our DFT code, r²SCAN single point with band energies (10 atoms, 72 k-points, bands at 124 k-points): 15 s on 16 vCPUs (AMD EPYC).", "Our DFT code, r²SCAN single point with band energies, 3 runs (10 atoms): from 14 s (70 k-points, bands at 4 k-points) to 20 s (72 k-points, bands at 33 k-points) on 4 vCPUs (AMD EPYC), summing to 49 s.", "Our DFT code, HSE06 single point with band energies (10 atoms, 50 k-points, bands at 7 k-points): 4.8 min on 16 vCPUs (AMD EPYC).", "Our DFT code, r²SCAN DFPT permittivity and Born charges with their ground state (10 atoms, 30 k-points): 2.0 min on 16 vCPUs (AMD EPYC).", "Our DFT code, r²SCAN DFPT Γ-point phonons with their ground state (10 atoms, 30 k-points): 6.3 min on 16 vCPUs (AMD EPYC).", "pydefect, finite-size charge corrections, 28 runs: 2 to 4 s each on 4 vCPUs, summing to 82 s.", "Its runs, timed or not, include those on the perfect crystal, and any on an element, but not those behind its hull of competing phases."]}}